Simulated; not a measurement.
{"formula": "Hf2GaSi", "space_group": "P2_1/m", "property": "electric field gradients and quadrupole couplings", "method": {"name": "r²SCAN", "program": "dft", "known_error": "In our tests on 74 crystals, 83 quadrupole couplings of various elements lay typically 10% from the measured ones, and within 25% four times in five, though small ones can be far off."}, "notes": ["The gradients are for atoms at rest. Vzz is the tensor's principal value of largest size. A coupling is the size of eQVzz/h, for the isotope's tabulated quadrupole moment Q (Stone, IAEA, INDC(NDS)-0833, 2021). A site's number counts its element's sites in the structure's order.", "Spin–orbit coupling is left out, which can move the gradients at and beside Hf. In our tests it moved some heavy elements' by next to nothing, and Bi's in Bi₂Se₃ by over half."], "caution": "Some of these results are doubtful; see the notes after them.", "structure": {"cell": {"a": 5.321, "b": 3.753, "c": 7.54, "beta": 110.16}, "sites": [["Hf", "2e", 0.2052, 0.25, 0.4233], ["Hf", "2e", 0.7252, 0.25, 0.9318], ["Ga", "2e", 0.6218, 0.25, 0.2909], ["Si", "2e", 0.133, 0.25, 0.7914]], "relaxed_in": "r²SCAN", "starting_structure": "a calculated one from the Alexandria database"}, "values": {"sites": {"Hf1": {"Vzz_1e21_V_per_m2": -5.27, "asymmetry": 0.56, "isotope": "177Hf", "quadrupole_coupling_size_MHz": 429, "highest_NQR_line_MHz": 89.0}, "Hf2": {"Vzz_1e21_V_per_m2": 2.25, "asymmetry": 0.82, "isotope": "177Hf", "quadrupole_coupling_size_MHz": 183, "highest_NQR_line_MHz": 36.5}, "Ga": {"Vzz_1e21_V_per_m2": -3.27, "asymmetry": 0.72, "Vzz_axis": "at 86° to its shortest bond (to Si)", "isotope": "69Ga", "quadrupole_coupling_size_MHz": 13.5, "highest_NQR_line_MHz": 7.33}, "Si": {"Vzz_1e21_V_per_m2": -1.45, "asymmetry": 0.38}}}, "ground_state": {"method": "r²SCAN", "program": "dft", "energy_above_hull_meV_per_atom": 0, "magnetic_order": "none"}, "notes_on_the_results": {"notes": ["By Löwdin's projections, Ga's p orbital along the axis of Vzz holds 0.93 electrons, and the two across it 0.81 each on average. These counts move charge from anions to cations, so they compare only between sites with like neighbours, and to about 0.03 electron. In our tests an imbalance of under 0.2 electron followed the gradient poorly.", "At Hf1, Hf2 and Si, a coarser mesh of k-points may change the gradient by up to a quarter, or by 0.04 × 10²¹ V/m² where it is small.", "Where the asymmetry is near 1, Vzz's sign and axis say little."]}, "run_times": {"this_property": ["r²SCAN single point with electric field gradients, 2 runs (8 atoms): 23 s (1,350 k-points) and 53 s (2,816 k-points) on 16 vCPUs (AMD EPYC).", "r²SCAN single point (8 atoms, 630 k-points): 19 s on 16 vCPUs (AMD EPYC).", "Together these used 25 vCPU-minutes."]}}